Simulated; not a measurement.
{"formula": "MnPt12Cu3", "space_group": "P4/mmm", "property": "magnetic ground state among collinear orders", "method": {"name": "r²SCAN", "program": "dft", "known_error": "On metals of V to Ni other than oxides and halides in our tests, it told rightly whether a magnet has a net moment or is an antiferromagnet in 82 of 96, made strong magnets' net moments 14% too large on average, and gave moments to 13 of 22 that have no magnetic order. Its competing phases and elements may have used any of our builds. Put on one zero, their energies agreed within 0.13 meV per atom in nine of ten, but about one magnetic run in fifty ended in another state."}, "notes": ["The moments are spins alone, and a site's is that within a sphere whose radius is about 0.4 of its atom's shortest bond.", "A label such as Pt1 counts that element's sites, in the structure's order.", "The values with spin–orbit coupling rest on a further run, with no atom moved and the spins started along c. All the others leave it out.", "The polarisation is averaged over about 0.1 eV.", "Moments that are too large can reverse the polarisation's sign, as they do in iron.", "In our tests r²SCAN made most magnetic metals' net moments too large, a few by over half. A weak moment can be several times too large, and even a large one may not be real."], "caution": "Some of these results are doubtful; see the notes after them.", "structure": {"cell": {"a": 3.874, "c": 15.517}, "sites": [["Mn", "1a", 0, 0, 0], ["Pt", "1c", 0.5, 0.5, 0], ["Pt", "1d", 0.5, 0.5, 0.5], ["Pt", "2h", 0.5, 0.5, 0.2514], ["Pt", "4i", 0, 0.5, 0.127], ["Pt", "4i", 0, 0.5, 0.3759], ["Cu", "1b", 0, 0, 0.5], ["Cu", "2g", 0, 0, 0.2524]], "relaxed_in": "r²SCAN", "starting_structure": "a calculated one from the Alexandria database"}, "values": {"magnetic_order": "ferromagnetic", "kind_of_order_is_decided_in_this_method": false, "net_moment_μB_per_formula_unit": 4.8, "magnetisation_T": 0.24, "site_moments_μB": {"Mn": 4.07, "Pt1": 0.18, "Pt2": -0.04, "Pt3": 0.06, "Pt4": 0.12}, "spin_polarisation_at_fermi_level_percent": 3, "with_spin_orbit": {"sizes_of_spin_moments_μB": {"Mn": 4.03, "Pt": {"from": 0.01, "to": 0.15}}, "net_spin_moment_μB_per_formula_unit": 4.51}, "without_it_on_the_same_k_points": {"sizes_of_spin_moments_μB": {"Mn": 4.05, "Pt": {"from": 0.02, "to": 0.17}}, "net_spin_moment_μB_per_formula_unit": 4.57}, "list_of_orders": [{"order": "parallel spins", "energy_meV_per_magnetic_atom": 0}, {"order": "spins opposed in half of the Mn–Mn pairs at 3.87 Å, all at 5.48 Å and none at 15.52 Å", "energy_meV_per_magnetic_atom": 1.5}, {"order": "spins opposed in half of the Mn–Mn pairs at 3.87 Å, all at 5.48 Å and all at 15.52 Å", "energy_meV_per_magnetic_atom": 1.8}, {"order": "spins opposed in half of the Mn–Mn pairs at 3.87 Å, half at 5.48 Å and none at 15.52 Å", "energy_meV_per_magnetic_atom": 5.4}, {"order": "spins opposed in all of the Mn–Mn pairs at 3.87 Å, none at 5.48 Å and none at 15.52 Å", "energy_meV_per_magnetic_atom": 91}]}, "ground_state": {"method": "r²SCAN", "program": "dft", "energy_above_hull_meV_per_atom": 4}, "notes_on_the_results": {"notes": ["By their coarse meshes of k-points, the list's energies can be several meV off.", "The magnetic order is undecided, since the lowest states are too close to rank with confidence. One of them has opposed spins and no net moment, and the values are for another.", "This is the lowest state found from seven collinear starts. The list's distances and energies, per Mn, are from rougher runs with fewer k-points, on the structure relaxed from parallel spins. With the two compared states relaxed and with the full k-points, the best other state lies 3.7 meV per Mn higher. The list leaves out further states, from +9.3 up.", "By our own fit to the orders' energies, the couplings compete. So a non-collinear order, which this search leaves out, is likely to be lower."]}}